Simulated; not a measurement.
{"formula": "CaMnI4", "space_group": "C2/m", "property": "magnetic ground state among collinear orders", "method": {"name": "r²SCAN+U+rVV10 (U = 1.7 eV on Mn)", "program": "dft", "known_error": "On oxides and halides with a U in our tests, it told rightly whether a magnet has a net moment or is an antiferromagnet in 158 of 184, missed measured ordered moments by 0.3 μB on average, and gave an order to 10 of 11 that really have none. Its competing phases and elements may have used any of our builds. Put on one zero, their energies agreed within 0.13 meV per atom in nine of ten, but about one magnetic run in fifty ended in another state."}, "notes": ["The moments are spins alone, and a site's is that within a sphere whose radius is about 0.4 of its atom's shortest bond.", "A label such as I1 counts that element's sites, in the structure's order.", "The values with spin–orbit coupling rest on a further run, with no atom moved and the spins started along c. All the others leave it out.", "In our tests on five chlorides and bromides, the gap in r²SCAN with a U was up to 1.5 eV too narrow.", "With spin–orbit coupling a gap in r²SCAN+U+rVV10 is usually too narrow, so it needn't be nearer the real one than the gap without."], "caution": "Some of these results are doubtful; see the notes after them.", "values": {"magnetic_order": "antiferromagnetic", "kind_of_order_is_decided_in_this_method": true, "net_moment_μB_per_formula_unit": 0.0, "site_moments_μB": {"Mn": [4.65, -4.65], "I1": [0.03, -0.03]}, "with_spin_orbit": {"sizes_of_spin_moments_μB": {"Mn": 4.65}}, "without_it_on_the_same_k_points": {"sizes_of_spin_moments_μB": {"Mn": 4.65}}, "list_of_orders": [{"order": "the ground state's order (spins opposed in none of the Mn–Mn pairs at 4.29 Å, all at 7.50 Å and all at 8.14 Å)", "energy_meV_per_magnetic_atom": -0.9}, {"order": "spins opposed in none of the Mn–Mn pairs at 4.29 Å, all at 7.50 Å and none at 8.14 Å", "energy_meV_per_magnetic_atom": -0.9}, {"order": "spins opposed in none of the Mn–Mn pairs at 4.29 Å, none at 7.50 Å and all at 8.14 Å", "energy_meV_per_magnetic_atom": -0.7}, {"order": "parallel spins", "energy_meV_per_magnetic_atom": 0}, {"order": "spins opposed in all of the Mn–Mn pairs at 4.29 Å, none at 7.50 Å and half at 8.14 Å", "energy_meV_per_magnetic_atom": 0.6}]}, "structure": {"cell": {"a": 15.701, "b": 4.29, "c": 7.496, "beta": 118.14}, "sites": [["Ca", "2a", 0, 0, 0], ["Mn", "2d", 0, 0.5, 0.5], ["I", "4i", 0.1224, 0, 0.7728], ["I", "4i", 0.3742, 0, 0.6909]], "relaxed_in": "r²SCAN+U+rVV10 (U = 1.7 eV on Mn)", "starting_structure": "a calculated one, made by putting other elements into a structure from the Materials Project or the Crystallography Open Database and relaxing it with the learned potential PET-OMat"}, "ground_state": {"method": "r²SCAN+U+rVV10", "program": "dft", "energy_above_hull_meV_per_atom": 16}, "notes_on_the_results": {"notes": ["By their coarse meshes of k-points, the list's energies can be several meV off.", "Spins are parallel out to 4.29 Å, and opposed in all of the Mn–Mn pairs at 7.50 Å and in all at 8.14 Å.", "This is the lowest state found from ten collinear starts. The list's distances and energies, per Mn, are from rougher runs with fewer k-points, on the structure relaxed from parallel spins. With the full k-points, and relaxed only where that promised a gain, this state lies 0.8 meV per Mn below parallel spins. Relaxing this order promised next to no gain, so its structure is the one to which the parallel start relaxed. The list leaves out further states, from +1.0 up."]}}